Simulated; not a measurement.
{"formula": "TlReF6", "space_group": "C2/m", "property": "relaxed structure and formation energy", "method": {"name": "r²SCAN", "program": "our DFT code", "known_error": "On oxides and halides in our tests, it missed measured formation enthalpies by 0.07 eV per atom and volumes by 1% on average. Its competing phases and elements may have used any of our builds. Put on one zero, their energies agreed within 0.13 meV per atom in nine of ten, but about one magnetic run in fifty ended in another state."}, "notes": ["A learned potential took the relaxation's first steps, and DFT finished it. No distortion of lower symmetry was looked for, except any that an order of spins or orbitals brings, so the crystal may be unstable against one.", "The values with spin–orbit coupling rest on a further run, with no atom moved and the spins started along c. All the others leave it out. In our tests on six compounds, our DFT code and VASP differed by 0.01 eV per atom on average in the coupling's effect on the formation energy.", "The hull is built from a list of measured and predicted phases of these elements, in the same method. Most of those were relaxed by a learned potential and then loosely by DFT, which in a few left the potential's cell as it was.", "In our tests the cohesive energies of 22 transition metals missed by 0.4 eV per atom on average, and a compound carries its elements' errors in proportion.", "Without spin–orbit coupling, which lowers free atoms of Tl, Pb, Bi and Po, the cohesive energy is too high.", "A label such as F1 counts that element's sites, in the structure's order.", "The formation energy is relative to hcp Tl, hcp Re and F₂ molecules.", "Our list of phases has no other structure of this formula, so none was compared.", "The magnetic orders were compared without spin–orbit coupling, which is strong on Re, and can change which is lowest.", "r²SCAN can choose the wrong magnetic order, or give one to a crystal that really has none."], "caution": "Some of these results are doubtful; see the notes after them.", "structure": {"cell": {"a": 6.882, "b": 7.875, "c": 4.98, "beta": 100.95}, "sites": [["Tl", "2a", 0, 0, 0], ["Re", "2d", 0, 0.5, 0.5], ["F", "4i", 0.236, 0, 0.5793], ["F", "8j", 0.0892, 0.3327, 0.7626]], "relaxed_in": "r²SCAN", "before_relaxation": {"source": "a calculated one, made by putting other elements into a structure from the Materials Project or the Crystallography Open Database and relaxing it with the learned potential PET-OMat", "space_group": "R-3m", "cell": {"a": 7.917, "c": 8.056}, "sites": [["Tl", "3a", 0, 0, 0], ["Re", "3b", 0, 0, 0.5], ["F", "18h", 0.1126, 0.8874, 0.6414]]}}, "values": {"formation_energy_eV_per_atom": -2.328, "energy_above_hull_meV_per_atom": 0, "cohesive_energy_eV_per_atom": 4.19, "band_gap_eV": 0.39, "gap_is_direct": false, "least_direct_gap_eV": 0.45, "density_g_per_cm3": 6.32, "volume_Å3_per_atom": 16.56, "magnetic_order": "ferromagnetic", "kind_of_order_is_decided_in_this_method": false, "net_moment_μB_per_formula_unit": 2.0, "formation_energy_with_spin_orbit_eV_per_atom": -2.301, "band_gap_with_spin_orbit_eV": 0.43, "dimensions_of_bonding": 3, "is_polar": false, "nearest_neighbours_Å": {"Re–F": 1.88, "Tl–F": 2.88}, "neighbours": {"Tl": "12 F at 2.88 to 3.14 Å", "Re": "6 F (4 at 1.88 and 2 at 1.93 Å) [ReF₆ octahedron, angles 87 to 93°]", "F1": "1 Re at 1.93 Å and 2 Tl at 2.88 and 3.03 Å", "F2": "1 Re at 1.88 Å and 2 Tl at 2.99 and 3.14 Å"}, "shortest_distances_of_other_pairs_Å": {"Tl–Re": 3.85}, "lowest_mixture_of_other_formulas": [{"formula": "Tl2ReF6", "space_group": "P-3m1", "share_of_atoms": 0.562, "formation_energy_eV_per_atom": -2.245, "structure_is_from": "OQMD"}, {"formula": "ReF6", "space_group": "Pnma", "share_of_atoms": 0.438, "formation_energy_eV_per_atom": -2.344, "structure_is_from": "the Materials Project"}], "energy_above_that_mixture_meV_per_atom": -40}, "notes_on_the_results": {"notes": ["The crystal's relaxation began in space group R-3m with 8 atoms in the primitive cell, and didn't keep that symmetry.", "Through its 12 F, Tl shares faces with 2 Re, edges with 6 Tl, and corners with 6 Re. Through its 6 F, Re shares faces with 2 Tl, and corners with 6 Tl.", "The relaxed crystal is itself among the listed phases, one from Alexandria.", "The magnetic order is undecided, since the lowest states are too close to rank with confidence.", "The gap depends on the order: in r²SCAN and on the same k-points, another state, with opposed spins and no net moment, has a gap that is 0.11 eV wider.", "The band gap is indirect, from the zone-boundary point k = (0.5, 0.5, −0.5) to the zone-boundary point k = (0, 0, 0.5). Both edges of the gap belong to the majority spin. The least direct gap within one spin lies at a point near k = (0.43, 0, −0.48). Here k is in the reciprocal axes of the conventional cell.", "Spin–orbit coupling changes the gap by at most a third, and on average narrows the direct gaps by under a third of the least one, so the bands are taken not to be inverted by it.", "Without a U, the gap in r²SCAN of a compound with moments on an open d shell can be several times too narrow."]}, "run_times": {"relaxation_and_ground_state": ["Our DFT code, r²SCAN single point, 7 runs: from 6 s (8 atoms, 108 k-points, spin-polarised) to 13 s (8 atoms, 432 k-points, spin-polarised) on 4 vCPUs, summing to 55 s.", "Our DFT code, r²SCAN single point, 5 runs (spin-polarised): from 7 s (16 atoms, 80 k-points, light settings) to 9 s (32 atoms, 49 k-points, light settings) on 16 vCPUs (AMD EPYC), summing to 39 s.", "Our DFT code, r²SCAN relaxation, 6 runs (spin-polarised): from 7 s (8 atoms, 175 k-points, 6 steps) to 62 s (16 atoms, 216 k-points, 14 steps) on 16 vCPUs (AMD EPYC), summing to 2.1 min.", "Our DFT code, r²SCAN single point with band energies, 2 runs (8 atoms, 288 k-points, spin-polarised): 11 s (bands at 37 k-points) and 17 s (bands at 304 k-points) on 16 vCPUs (AMD EPYC).", "Our DFT code, r²SCAN single point with band energies (8 atoms, 80 k-points, bands at 13 k-points, spin-polarised): 8 s on 4 vCPUs (AMD EPYC).", "Our DFT code, r²SCAN+SOC single point with band energies, 2 runs (8 atoms, 80 k-points): 9 s (bands at 13 k-points) and 12 s (with a search for the band edges over many further k-points) on 16 vCPUs (AMD EPYC).", "Together these used 61 vCPU-minutes."]}}